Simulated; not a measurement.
{"formula": "FeS2", "space_group": "Pa-3", "property": "a structure, formation energy and energy above competing phases from up to four learned potentials", "method": {"name": "a look by learned potentials, starting from the crystal as relaxed in r²SCAN", "program": "UPET 0.3.1; MACE 0.3.16; ASE 3.30", "run_in": "the learned potential PET-OMATPES", "as_run": ["Learned potentials relaxed the crystal again, with its symmetry kept, so the structure and all values here come from their relaxations and not from DFT's. They give no moments and no gap. This is PET-OMATPES's structure."], "in_general": "Up to four learned potentials, and not DFT, relax the crystal, its elements and its likeliest competing phases: PET-MAD 1.6 and PET-OMATPES, which learned r²SCAN, and PET-OMat and MACE-MPA-0, which learned PBE. The first that suits it gives the values. None has dispersion or tells magnetic orders apart. For nine in ten dense, nonmagnetic crystals, volume was within 1% of r²SCAN's, and energy above competing phases within 25 meV per atom. ASE relaxes each structure, and our own scripts compare their energies. A gas is taken as a solid, with a fixed correction to r²SCAN's gas in the potentials that learned that functional.", "caveats": ["In our tests against r²SCAN, PET-OMATPES's formation energies were typically 0.1 eV too high for each Fe (with a scatter of 0.15)."]}, "notes": ["potential | learned from | space group | volume (Å³ per atom) | formation energy (eV per atom) | height above the lowest mixture (meV per atom) | height above the formula's lowest other listed structure (meV per atom)", "Fixed settings of the potentials' relaxations of a crystal and its competing phases, unless a run says otherwise: BFGS moves the atoms and the cell together, in steps of up to 0.15 Å, until the forces are under 0.003 eV/Å or ten energies in a row lie within 0.04 meV per atom. It stops after 300 steps, or fewer in a cell of over 20 atoms, and has then settled only if its energy moved by under 2 meV per atom in the last fifth of those steps."], "values": {"volume_in_a_learned_potential_at_its_own_relaxed_structure_in_Å³_per_atom": 13.14, "formation_energy_in_a_learned_potential_at_its_own_relaxed_structures_in_eV_per_atom": -0.5, "energy_above_competing_phases_in_a_learned_potential_at_its_own_relaxed_structures_in_meV_per_atom": -134}, "structure": {"cell": {"a": 5.403}, "sites": [["Fe", "4a", 0, 0, 0], ["S", "8c", 0.385, 0.385, 0.385]], "relaxed_in": "r²SCAN", "starting_structure": "a measured one from the Crystallography Open Database"}, "notes_on_the_results": {"notes": ["Learned potentials relaxed the crystal again, with its symmetry kept, so the structure and all values here come from their relaxations and not from DFT's. They give no moments and no gap. This is PET-OMATPES's structure.", "Relaxed FeS₂: space group Pa-3, 12 atoms in the primitive cell, 13.14 Å³ per atom, 5.05 g/cm³", "{\"group\": \"Pa-3\", \"cell\": {\"a\": 5.403}, \"sites\": [[\"Fe\", \"4a\", 0, 0, 0], [\"S\", \"8c\", 0.3853, 0.3853, 0.3853]]}", "Neighbours: Fe has 6 S at 2.26 Å [FeS₆ octahedron, angles 86 to 94°]. S has 1 S at 2.15 Å and 3 Fe at 2.26 Å. The shortest Fe–Fe distance is 3.82 Å.", "PET-OMATPES | r²SCAN | Pa-3 | 13.14 | −0.500 | −134 | 4", "PET-OMat | PBE | Pa-3 | 13.03 | −0.505 | −161 | −1", "MACE-MPA-0 | PBE | Pa-3 | 13.25 | −0.471 | −129 | 43", "Each potential's energies are on its own scale. It relaxed the elements too, and the listed phases that were likeliest to compete: 7 compounds of other formulas and one other structure of this formula. In PET-OMATPES the energy above these competing phases is −134 meV per atom, which is the height above the mixture. The crystal lies within 5 meV per atom of the lowest other listed structure in that potential, which counts as a tie.", "PET-MAD is left out, since it learned from calculations without spin. Given the above, the following numbers count as no result, and can be far off. PET-MAD gave a volume of 13.13 Å³ per atom, a formation energy of −0.864 eV per atom, a height of −209 meV per atom above the lowest mixture and a height of 4 meV per atom above the formula's lowest other listed structure.", "In PET-OMATPES, the lowest mixture is 78% Fe₃S₄ (from the Materials Project, space group Fd-3m) and 22% elemental S (space group Fddd), by atoms. In PET-OMat and MACE-MPA-0, it is 75% Fe₄S₅ (from Alexandria, space group P4/n) and 25% elemental S (space group Fddd), by atoms. In PET-MAD, it is 83% Fe₂S₃ (from the Materials Project, space group R-3c) and 17% elemental S (space group Fddd), by atoms. In each potential, the formula's lowest other listed structure is FeS₂ (from the Materials Project, space group Pnnm).", "In our tests against r²SCAN, PET-OMATPES's formation energies were typically 0.1 eV too high for each Fe (with a scatter of 0.15). The two that learned PBE differ by over 40 meV per atom in a height, although their atoms are arranged alike, so at least one of them is far off here.", "Relaxing the crystal took 6 steps in PET-OMATPES (from PET-OMat's result), 6 steps in PET-OMat and 5 steps in MACE-MPA-0."]}, "run_times": {"this_calculation": ["The learned potentials MACE-MPA-0, PET-MAD, PET-OMat and PET-OMATPES, relaxation in each, 13 runs: from 21 s (1 atom) to 1.9 min (32 atoms) on 4 vCPUs (AMD EPYC), summing to 7.8 min."]}}